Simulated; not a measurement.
{"series": "Core levels of the products of the adsorption of the chlorosilanes on fluorinated wurtzite ZnO(10-10), with 11.9 F per nm²", "what_changes": "the number of Cl", "about": "These values are gathered from the members' own records, and the series may have further members that aren't given here. A pair of members is compared in the methods that have both. The methods disagree on it if two put it in opposite orders, each by more than any stated margin, and it's otherwise too close to tell if one is within that margin. Signs are counted likewise. A percentage is null where the mean size is within the margin. Agreement between methods doesn't show that they're right.", "quantities": [{"quantity": "Si 2p3/2 binding energy from the clean face's vacuum level, in eV", "methods_and_checks": ["Plane-wave PAW DFT in VASP 6.6.1, as the difference of total energies with and without a core hole, corrected on a surface for the hole's periodic images. Each functional takes the same structure, which r²SCAN+rVV10 in our DFT code relaxed, mostly from a learned potential's proposal. Each element's binding energies are tied to one measured line, so the functionals' agreement on their size shows little, and it's their changes between members that test them. The runs have a frozen core, and on our test molecules r²SCAN's 2p shifts of Al, Si, P and S were on average 6 to 7% larger than all-electron PySCF's, by up to 0.6 eV, and some metals' were off by as large a share or more. A small shift whose initial- and final-state parts nearly cancel can be off by a larger one. A member with unlike atoms of an element gives the sort that its note names. Unless the quantity names an element, that atom can be of another element from one member to the next, as the one that binds comes first. Outside metals each face has its own zero, its vacuum level, so a change of binding energy between faces includes that of their potentials, and spectra wouldn't show it as it stands. Members can differ in their site and coverage, and their own records have the known errors."], "members": [{"member": "SiH2Cl2", "note": "2p3/2 of Si in ClH2Si, bonded to 2 H and Cl, and to F of the surface; its sort is unchecked against measurements", "r²SCAN": 108.91, "HSE06": 109.04, "PBEsol": 108.65}, {"member": "SiHCl3", "note": "2p3/2 of Si in Cl2HSi, bonded to H and 2 Cl, and to O of the surface; its sort is unchecked against measurements", "r²SCAN": 109.5, "HSE06": 109.7, "PBEsol": 109.17}, {"member": "SiCl4", "note": "2p3/2 of Si in Cl3Si, bonded to 3 Cl, and to O of the surface; its sort is unchecked against measurements", "r²SCAN": 109.96, "HSE06": 110.17, "PBEsol": 109.56}], "agreement": {"margin": 0.1, "all methods": {"on_each_member's_sign": {"agree": 3, "disagree": 0}, "on_each_pair's_order": {"agree": 3, "disagree": 0}}, "HSE06 against r²SCAN": {"on_each_member's_sign": {"agree": 3, "disagree": 0}, "on_each_pair's_order": {"agree": 3, "disagree": 0}, "mean_difference": 0.18, "mean_absolute_difference_as_percent_of_the_mean_size": 0.2, "mean_absolute_difference_in_changes_between_members_as_percent_of_their_mean_size": 7.6}, "PBEsol against r²SCAN": {"on_each_member's_sign": {"agree": 3, "disagree": 0}, "on_each_pair's_order": {"agree": 3, "disagree": 0}, "mean_difference": -0.33, "mean_absolute_difference_as_percent_of_the_mean_size": 0.3, "mean_absolute_difference_in_changes_between_members_as_percent_of_their_mean_size": 13.3}}}, {"quantity": "shift of the named atom's line from the free molecule's, in eV", "methods_and_checks": ["Plane-wave PAW DFT in VASP 6.6.1, as the difference of total energies with and without a core hole, corrected on a surface for the hole's periodic images. Each functional takes the same structure, which r²SCAN+rVV10 in our DFT code relaxed, mostly from a learned potential's proposal. Each element's binding energies are tied to one measured line, so the functionals' agreement on their size shows little, and it's their changes between members that test them. The runs have a frozen core, and on our test molecules r²SCAN's 2p shifts of Al, Si, P and S were on average 6 to 7% larger than all-electron PySCF's, by up to 0.6 eV, and some metals' were off by as large a share or more. A small shift whose initial- and final-state parts nearly cancel can be off by a larger one. A member with unlike atoms of an element gives the sort that its note names. Unless the quantity names an element, that atom can be of another element from one member to the next, as the one that binds comes first. Outside metals each face has its own zero, its vacuum level, so a change of binding energy between faces includes that of their potentials, and spectra wouldn't show it as it stands. Members can differ in their site and coverage, and their own records have the known errors."], "members": [{"member": "SiH2Cl2", "note": "2p3/2 of Si in ClH2Si, bonded to 2 H and Cl, and to F of the surface; counted from free SiH2Cl2's Si bonded to 2 H and 2 Cl; its sort is unchecked against measurements", "r²SCAN": 0.06, "HSE06": 0.16, "PBEsol": -0.08}, {"member": "SiHCl3", "note": "2p3/2 of Si in Cl2HSi, bonded to H and 2 Cl, and to O of the surface; counted from free SiHCl3's Si bonded to H and 3 Cl; its sort is unchecked against measurements", "r²SCAN": -0.04, "HSE06": 0.1, "PBEsol": -0.22}, {"member": "SiCl4", "note": "2p3/2 of Si in Cl3Si, bonded to 3 Cl, and to O of the surface; counted from free SiCl4's Si bonded to 4 Cl; its sort is unchecked against measurements", "r²SCAN": -0.24, "HSE06": -0.1, "PBEsol": -0.42}], "agreement": {"margin": 0.1, "all methods": {"on_each_member's_sign": {"agree": 0, "disagree": 0, "too_close_to_tell": 3}, "on_each_pair's_order": {"agree": 2, "disagree": 0, "too_close_to_tell": 1}}, "HSE06 against r²SCAN": {"on_each_member's_sign": {"agree": 0, "disagree": 0, "too_close_to_tell": 3}, "on_each_pair's_order": {"agree": 2, "disagree": 0, "too_close_to_tell": 1}, "mean_difference": 0.127, "mean_absolute_difference_as_percent_of_the_mean_size": 111.8, "mean_absolute_difference_in_changes_between_members_as_percent_of_their_mean_size": 13.3}, "PBEsol against r²SCAN": {"on_each_member's_sign": {"agree": 1, "disagree": 0, "too_close_to_tell": 2}, "on_each_pair's_order": {"agree": 2, "disagree": 0, "too_close_to_tell": 1}, "mean_difference": -0.167, "mean_absolute_difference_as_percent_of_the_mean_size": 147.1, "mean_absolute_difference_in_changes_between_members_as_percent_of_their_mean_size": 13.3}}}, {"quantity": "Cl 2p3/2 binding energy from the clean face's vacuum level, in eV", "methods_and_checks": ["Plane-wave PAW DFT in VASP 6.6.1, as the difference of total energies with and without a core hole, corrected on a surface for the hole's periodic images. Each functional takes the same structure, which r²SCAN+rVV10 in our DFT code relaxed, mostly from a learned potential's proposal. Each element's binding energies are tied to one measured line, so the functionals' agreement on their size shows little, and it's their changes between members that test them. The runs have a frozen core, and on our test molecules r²SCAN's 2p shifts of Al, Si, P and S were on average 6 to 7% larger than all-electron PySCF's, by up to 0.6 eV, and some metals' were off by as large a share or more. A small shift whose initial- and final-state parts nearly cancel can be off by a larger one. A member with unlike atoms of an element gives the sort that its note names. Unless the quantity names an element, that atom can be of another element from one member to the next, as the one that binds comes first. Outside metals each face has its own zero, its vacuum level, so a change of binding energy between faces includes that of their potentials, and spectra wouldn't show it as it stands. Members can differ in their site and coverage, and their own records have the known errors."], "members": [{"member": "SiH2Cl2", "note": "2p3/2 of Cl, bonded to 2 Zn of the surface; its sort is unchecked against measurements", "r²SCAN": 205.39, "HSE06": 205.47, "PBEsol": 205.34}, {"member": "SiHCl3", "note": "2p3/2 of Cl, bonded to 2 Zn of the surface; its sort is unchecked against measurements", "r²SCAN": 205.64, "HSE06": 205.75, "PBEsol": 205.57}, {"member": "SiCl4", "note": "2p3/2 of Cl, bonded to 2 Zn of the surface; its sort is unchecked against measurements", "r²SCAN": 205.61, "HSE06": 205.73, "PBEsol": 205.5}], "agreement": {"margin": 0.1, "all methods": {"on_each_member's_sign": {"agree": 3, "disagree": 0}, "on_each_pair's_order": {"agree": 2, "disagree": 0, "too_close_to_tell": 1}}, "HSE06 against r²SCAN": {"on_each_member's_sign": {"agree": 3, "disagree": 0}, "on_each_pair's_order": {"agree": 2, "disagree": 0, "too_close_to_tell": 1}, "mean_difference": 0.103, "mean_absolute_difference_as_percent_of_the_mean_size": 0.1, "mean_absolute_difference_in_changes_between_members_as_percent_of_their_mean_size": 16.0}, "PBEsol against r²SCAN": {"on_each_member's_sign": {"agree": 3, "disagree": 0}, "on_each_pair's_order": {"agree": 2, "disagree": 0, "too_close_to_tell": 1}, "mean_difference": -0.0767, "mean_absolute_difference_as_percent_of_the_mean_size": 0.0, "mean_absolute_difference_in_changes_between_members_as_percent_of_their_mean_size": 24.0}}}, {"quantity": "shift from the substrate's own line, of a surface atom that the species has changed, in eV", "methods_and_checks": ["Plane-wave PAW DFT in VASP 6.6.1, as the difference of total energies with and without a core hole, corrected on a surface for the hole's periodic images. Each functional takes the same structure, which r²SCAN+rVV10 in our DFT code relaxed, mostly from a learned potential's proposal. Each element's binding energies are tied to one measured line, so the functionals' agreement on their size shows little, and it's their changes between members that test them. The runs have a frozen core, and on our test molecules r²SCAN's 2p shifts of Al, Si, P and S were on average 6 to 7% larger than all-electron PySCF's, by up to 0.6 eV, and some metals' were off by as large a share or more. A small shift whose initial- and final-state parts nearly cancel can be off by a larger one. A member with unlike atoms of an element gives the sort that its note names. Unless the quantity names an element, that atom can be of another element from one member to the next, as the one that binds comes first. Outside metals each face has its own zero, its vacuum level, so a change of binding energy between faces includes that of their potentials, and spectra wouldn't show it as it stands. Members can differ in their site and coverage, and their own records have the known errors."], "members": [{"member": "SiH2Cl2", "note": "2p3/2 of surface Zn bonded to 2 O and F, and to Cl of the species; its sort is unchecked against measurements", "r²SCAN": 0.35, "HSE06": 0.32, "PBEsol": 0.34}, {"member": "SiHCl3", "note": "1s of surface O bonded to 2 Zn, and to Si of the species; its sort is unchecked against measurements", "r²SCAN": 1.58, "HSE06": 1.61, "PBEsol": 1.43}, {"member": "SiCl4", "note": "1s of surface O bonded to 2 Zn, and to Si of the species; its sort is unchecked against measurements", "r²SCAN": 1.3, "HSE06": 1.33, "PBEsol": 1.15}], "agreement": {"margin": 0.1, "all methods": {"on_each_member's_sign": {"agree": 3, "disagree": 0}, "on_each_pair's_order": {"agree": 3, "disagree": 0}}, "HSE06 against r²SCAN": {"on_each_member's_sign": {"agree": 3, "disagree": 0}, "on_each_pair's_order": {"agree": 3, "disagree": 0}, "mean_difference": 0.01, "mean_absolute_difference_as_percent_of_the_mean_size": 2.8, "mean_absolute_difference_in_changes_between_members_as_percent_of_their_mean_size": 4.9}, "PBEsol against r²SCAN": {"on_each_member's_sign": {"agree": 3, "disagree": 0}, "on_each_pair's_order": {"agree": 3, "disagree": 0}, "mean_difference": -0.103, "mean_absolute_difference_as_percent_of_the_mean_size": 9.6, "mean_absolute_difference_in_changes_between_members_as_percent_of_their_mean_size": 11.4}}}]}